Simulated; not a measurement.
{"formula": "KH2PO2", "space_group": "C2/c", "property": "electronic permittivity and Born charges", "method": {"name": "HSE06 perturbation theory, with the ions held, on the structure from r²SCAN", "program": "dft", "known_error": "In our tests of HSE06 on 19 crystals without moments, the electronic permittivity was typically 2% from the measured one, and at worst 35% too low, but no tested crystal was molecular or hydrogen-bonded."}, "notes": ["The indices and the reflectance, at normal incidence, hold well below the gap and above the vibrations, and the polarisability is by Clausius and Mossotti's relation. A single permittivity is a mean over directions, and the single index and the reflectance follow from the mean electronic permittivity. The principal indices are listed lowest first, and the birefringence is their spread.", "Tensors have x along a and y in the plane of a and b, and a Born tensor is that of the atom at its site's listed position, with a row for each direction of the field.", "The structure's stability wasn't tested in HSE06.", "The remaining notes are on the crystal's structure and ground state.", "The gap in r²SCAN is typically 20 to 30% too narrow, by our tests."], "structure": {"cell": {"a": 7.325, "b": 7.235, "c": 7.164, "beta": 117.08}, "sites": [["K", "4e", 0, 0.1428, 0.25], ["H", "8f", 0.1331, 0.4457, 0.9064], ["P", "4e", 0, 0.6781, 0.25], ["O", "8f", 0.1216, 0.2143, 0.6643]], "relaxed_in": "r²SCAN", "starting_structure": "a measured one from the Crystallography Open Database"}, "values": {"electronic_permittivity": 2.26, "refractive_index": 1.5, "principal_refractive_indices": [1.492, 1.5, 1.515], "birefringence": 0.023, "reflectance_below_the_gap": 0.04, "electronic_polarisability_Å3_per_formula_unit": 5.96, "electronic_permittivity_tensor": [[2.29, 0, -0.02], [0, 2.25, 0], [-0.02, 0, 2.24]], "born_charges_e": [{"site": "K", "mean": 1.2, "tensor": [[1.22, 0, -0.06], [0, 1.19, 0], [-0.01, 0, 1.2]]}, {"site": "H", "mean": -0.27, "tensor": [[-0.22, -0.04, -0.07], [-0.04, -0.28, -0.11], [-0.07, -0.1, -0.31]]}, {"site": "P", "mean": 2.14, "tensor": [[2.53, 0, -0.35], [0, 2.01, 0], [-0.36, 0, 1.87]]}, {"site": "O", "mean": -1.4, "tensor": [[-1.66, 0.36, 0.28], [0.36, -1.32, -0.21], [0.25, -0.15, -1.23]]}]}, "ground_state": {"method": "r²SCAN", "program": "dft", "energy_above_hull_meV_per_atom": 35, "magnetic_order": "none"}, "run_times": {"this_property": ["HSE06 single point (12 atoms, 16 k-points): 7 s on 16 vCPUs (Intel Xeon).", "HSE06 DFPT permittivity and Born charges with their ground state (12 atoms, 16 k-points, further k-points of its own for the field's response): 18 s on 16 vCPUs (Intel Xeon).", "Together these used 6.7 vCPU-minutes."]}}